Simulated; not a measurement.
{"fragment": "AlBr3", "formula": "AlBr3", "face": "Al₃Ta(110)", "about": "Part of a network of reactions for the thermal atomic layer deposition of Al3Ta on itself. The slab was cut from the crystal at rev-vdW-DF2's lattice (a = 3.846, c = 8.550 Å), and is 8.1 Å thick, with its lowest 57% of atoms held and Al outermost. In rev-vdW-DF2 it had the lowest surface energy of 23 endings of 9 low-index faces that aren't polar, each in its smallest cell, at chemical potentials midway between those of the film's equilibria with its two neighbouring solids. In rev-vdW-DF2's tests of this slab with Cl, CO and an adatom, a finer k-mesh than the energies' moved an energy of adsorption by up to 0.01 eV (0.7%), a wider cell (where the site was the same) by 0.01 eV (0.6%), and more held layers by 0.04 eV (2.3%), where the percentages are of those energies' mean size.", "method": "Plane-wave PAW DFT. rev-vdW-DF2 made the structures and vibrations, from starts that learned potentials proposed, and r²SCAN+rVV10, optB88-vdW and RPBE are single points on those structures. optB88-vdW is close kin to rev-vdW-DF2, so their agreement shows little, and RPBE has no dispersion, so it binds large fragments too weakly. A star marks what is adsorbed. Each fragment is alone in its cell on a clean face, where a film that grows is crowded and rough. Energies are electronic, with no zero-point energy unless they say so. The slab is Al66Ta18, with its lowest 48 atoms held, in a cell of 1.40 nm² by 25 Å, with a dipole correction. Its k-mesh is 2×2 shifted for structures and 3×3 for energies, which are extrapolated from a Gaussian smearing of 0.2 eV. Each energy had a search for lower electronic states. rev-vdW-DF2's also tested for a magnet, and the other methods have spin only where it found one. Free molecules and solids were relaxed in rev-vdW-DF2 too, in cells and meshes of their own, and each method has one cutoff for them and the slab. Atoms count as bonded within 1.22 times the sum of their covalent radii plus 0.1 Å, and hollows of different stacking aren't told apart. Wavenumbers are with the slab held still, so by the reduced mass the stretch of a bond to one of its atoms is too low, by up to about half where that atom is much the lighter.", "search": "The learned potential PET-MAD relaxed 112 starts, which were made by docking it at random sites. It then tried 64 changes to the lowest. Another learned potential relaxed 144 more starts. DFT relaxed 4 of the proposed structures.", "known_errors": ["Against 9 binding energies of H, O and small molecules on Ru, Rh and Ir, derived from measurements, the mean absolute error was 0.33 eV (29% of the mean size) in rev-vdW-DF2, 0.49 (43%) in r²SCAN+rVV10, 0.33 (29%) in optB88-vdW and 0.29 (25%) in RPBE. In rev-vdW-DF2, all of them were too strong. RPBE's error is mostly that of NH₃ and two alkanes, which it binds too weakly or not at all. In rev-vdW-DF2, 7 differences between them of over 0.2 eV (0.61 on average) were 25% off, and 100% had the right sign. So rev-vdW-DF2 missed our pass mark (0.2 eV and 25%, with differences under 50% off and 85% right in sign). Trends between faces are barely tested. No measured case had a halogen, a precursor or a large ligand, or was on Mo or a compound.", "In all 26 whole reactions that were checked against tabulated enthalpies (of metal halides, carbonyls and RuO₄), all four methods put the way from the gaseous precursor to the film too far uphill, by a mean 1.6 to 1.9 eV a molecule (47% to 57% of the mean size). Their spread doesn't show this error, and how it's shared among the steps is unknown.", "A random 75 early fragments were searched again, about three times as hard and from another seed. In rev-vdW-DF2 that found a state over 0.1 eV lower (3% of a mean formation energy) in 6 of them, by at most 0.8 eV. The larger ones among them had had about 50 to 65 starts on PET-MAD, where later ones have 112."], "first_starts_that_became_something_else_on_PET-MAD": {"AlBr2* + Br*": 9}, "adsorption_energy_eV": {"reaction": "AlBr3(g) → AlBr3*", "rev-vdW-DF2": -2.43, "r²SCAN+rVV10": -2.54, "optB88-vdW": -2.39, "RPBE": -1.48, "range": "1.06 eV, 48% of their mean size (0.15 eV without RPBE)", "signs": "agree"}, "formation_energy_eV": {"reaction": "Al(solid) + 3 HBr(g) → AlBr3* + 1.5 H2(g)", "rev-vdW-DF2": -5.43, "r²SCAN+rVV10": -5.66, "optB88-vdW": -5.65, "RPBE": -4.39, "range": "1.27 eV, 24% of their mean size (0.23 eV without RPBE)", "signs": "agree"}, "desorption": {"about": "Whole, by detailed balance with an ideal gas, assuming that every collision sticks with no barrier, on 15 sites a nm². It may react sooner. The adsorbate's atoms vibrate harmonically on a rigid slab, with imaginary modes and those under 50 cm⁻¹ raised to that, which understates the entropy of what is loosely bound.", "°C": [200, 300, 400], "rev-vdW-DF2_zero_point_change_on_adsorbing_eV": 0.01, "free_energy_of_adsorption_at_10_Pa_eV": {"rev-vdW-DF2": [-1.13, -0.87, -0.61], "r²SCAN+rVV10": [-1.23, -0.97, -0.71], "optB88-vdW": [-1.09, -0.83, -0.57], "RPBE": [-0.17, 0.09, 0.35]}, "log10_rate_constant_per_s": {"rev-vdW-DF2": [-8.3, -4.0, -1.0], "r²SCAN+rVV10": [-9.4, -4.9, -1.7], "optB88-vdW": [-7.9, -3.6, -0.7], "RPBE": [1.9, 4.4, 6.2], "range": [11.3, 9.3, 7.9], "range_without_RPBE": [1.5, 1.3, 1.0]}}, "in_rev-vdW-DF2": {"bonded": "Al to 4 Al and 1 Ta; Br to 1 Al (×3)", "bonds_to_the_slab_Å": {"Al1–Ta(s)": [2.69], "Al1–Al(s)": [2.88, 2.94, 2.97, 3.08], "Br2–Al(s)": [2.69], "Br3–Al(s)": [2.83], "Br4–Al(s)": [2.59]}, "own_bonds_Å": {"Al1–Br2": 2.46, "Al1–Br3": 2.42, "Al1–Br4": 2.5}, "bader_charge_e": -1.01, "bader_charges_e": {"Al1": 1.37, "Br2": -0.79, "Br3": -0.78, "Br4": -0.8}, "work_function_eV": {"clean": 4.01, "with_it": 4.4}, "d_band_centre_of_the_bonded_atoms_when_clean_eV": 0.47, "largest_move_of_a_slab_atom_Å": 0.1, "wavenumbers_cm-1": "24 35 40 70 81 91 107 112 134 256 311 318", "poses_and_their_eV_above_it_on_the_structures_mesh": [["Al to 4 Al and 1 Ta; Br to 1 Al (×3)", 0.0], ["Al to 4 Al and 1 Ta; Br to 1 Al (×2)", 0.0]], "structure_Å": "Al1 0.00 0.00 1.48; Br2 0.64 2.06 2.67; Br3 -1.87 -1.01 2.64; Br4 1.66 -1.53 2.57; Ta(s) -0.08 0.06 -1.21; Al(s) 1.33 -2.13 0.06; Al(s) -1.49 2.21 -0.06; Al(s) -1.49 -2.09 0.05; Al(s) 1.32 2.25 0.07"}, "run_times": ["a search for a fragment's poses with the learned potential PET-MAD (88 atoms): 322 s on 16 vCPUs (AMD EPYC).", "relaxations with a learned potential, and not DFT (88 atoms): 16 s on one shared H100.", "rev-vdW-DF2 relaxation of a slab, 5 runs (84 to 88 atoms): 35 to 90 s each on 16 vCPUs (AMD EPYC).", "rev-vdW-DF2 single point on a slab, with a search for lower electronic states, 4 runs (84 to 88 atoms): 18 to 353 s each on 16 vCPUs (AMD EPYC).", "r²SCAN+rVV10 single point on a slab, with a search for lower electronic states, 2 runs (84 to 88 atoms): 126 to 182 s each on 16 vCPUs (AMD EPYC).", "optB88-vdW single point on a slab, with a search for lower electronic states, 2 runs (84 to 88 atoms): 29 to 37 s each on 16 vCPUs (AMD EPYC).", "RPBE single point on a slab, with a search for lower electronic states, 2 runs (84 to 88 atoms): 28 to 100 s each on 16 vCPUs (AMD EPYC, Intel Xeon).", "rev-vdW-DF2 force constants of an adsorbate by finite differences in the DFT code (88 atoms): 254 s on 16 vCPUs (AMD EPYC)."]}